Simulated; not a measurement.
{"formula": "Sr2Pt2In3Sn", "space_group": "Cm", "property": "relaxed structure and formation energy", "method": {"name": "r²SCAN", "program": "our DFT code", "known_error": "On alloys and other crystals with few anions or none in our tests, it missed measured formation enthalpies by 0.05 eV per atom and volumes by 1.5% on average. Its competing phases and elements may have used one too. Put on one zero, their energies agreed within 0.13 meV per atom in nine of ten, but about one magnetic run in fifty ended in another state."}, "notes": ["A learned potential took the relaxation's first steps, and DFT finished it. No distortion of lower symmetry was looked for, except any that an order of spins or orbitals brings, so the crystal may be unstable against one.", "The values with spin–orbit coupling rest on a further run, with no atom moved. All the others leave it out. In our tests on six compounds, our DFT code and VASP differed by 0.01 eV per atom on average in the coupling's effect on the formation energy.", "The hull is built from a list of measured and predicted phases of these elements, in the same method. Most of those were relaxed by a learned potential and then loosely by DFT, which in a few left the potential's cell as it was.", "In our tests the cohesive energies of 22 transition metals missed by 0.4 eV per atom on average, and a compound carries its elements' errors in proportion.", "The states at the Fermi level are averaged over about 0.1 eV.", "A label such as Sr1 counts that element's sites, in the structure's order.", "The formation energy is relative to fcc Sr (ferromagnetic in r²SCAN, unlike the real metal; the moments lower that metal by about 8 meV per Sr atom), fcc Pt, tetragonal In and grey Sn.", "Our list of phases has no other structure of this formula, so none was compared.", "r²SCAN puts grey tin, the reference for Sn, about 0.1 eV per atom too far below white tin, the metal (against the real difference in Mehl et al., arXiv:2010.07168). So a metal's formation energy can be about 0.1 eV too high for each Sn atom, as our fit to measured intermetallics also finds, with a wide scatter. That changes its energy above the hull only where elemental Sn is a competing phase."], "values": {"formation_energy_eV_per_atom": -0.801, "energy_above_hull_meV_per_atom": 1, "cohesive_energy_eV_per_atom": 3.98, "band_gap_eV": 0.0, "states_at_fermi_level_per_eV_per_atom": 0.39, "unenhanced_sommerfeld_coefficient_mJ_per_K2_per_mol_of_atoms": 0.91, "density_g_per_cm3": 8.66, "volume_Å3_per_atom": 24.64, "magnetic_order": "none", "formation_energy_with_spin_orbit_eV_per_atom": -0.787, "band_gap_with_spin_orbit_eV": 0.0, "states_at_fermi_level_with_spin_orbit_per_eV_per_atom": 0.39, "dimensions_of_bonding": 3, "is_polar": true, "nearest_neighbours_Å": {"Pt–Sn": 2.76, "Pt–In": 2.78, "Sr–Pt": 3.15}, "neighbours": {"Sr1": "3 Pt (1 at 3.15 and 2 at 3.36 Å), 7 In (4 at 3.41, 1 at 3.58 and 2 at 3.63 Å) and 3 Sn (1 at 3.56 and 2 at 3.65 Å)", "Sr2": "3 Pt (1 at 3.16 and 2 at 3.35 Å), 2 Sn at 3.41 Å and 8 In at 3.42 to 3.65 Å", "Pt1": "4 In (1 at 2.78, 1 at 2.79 and 2 at 2.84 Å), 2 Sn at 2.78 Å and 3 Sr (1 at 3.15 and 2 at 3.36 Å)", "Pt2": "1 Sn at 2.76 Å, 5 In (1 at 2.79, 2 at 2.80 and 2 at 2.83 Å) and 3 Sr (1 at 3.16 and 2 at 3.35 Å)", "In1": "3 Pt (1 at 2.79 and 2 at 2.83 Å), 4 In (1 at 3.06, 2 at 3.24 and 1 at 3.56 Å) and 5 Sr (2 at 3.41, 1 at 3.57 and 2 at 3.65 Å)", "In2": "3 Pt (1 at 2.78 and 2 at 2.80 Å), 1 In at 3.06 Å, 3 Sn (2 at 3.28 and 1 at 3.50 Å) and 5 Sr (2 at 3.41, 1 at 3.59 and 2 at 3.62 Å)", "In3": "3 Pt (1 at 2.79 and 2 at 2.84 Å), 1 Sn at 3.06 Å, 3 In (2 at 3.24 and 1 at 3.56 Å) and 5 Sr (2 at 3.42, 1 at 3.58 and 2 at 3.63 Å)", "Sn": "3 Pt (1 at 2.76 and 2 at 2.78 Å), 4 In (1 at 3.06, 2 at 3.28 and 1 at 3.50 Å) and 5 Sr (2 at 3.41, 1 at 3.56 and 2 at 3.65 Å)"}, "lowest_mixture_of_other_formulas": [{"formula": "SrPtIn2", "space_group": "Cmcm", "share_of_atoms": 0.75, "formation_energy_eV_per_atom": -0.8, "structure_is_from": "the Materials Project"}, {"formula": "SrPtSn2", "space_group": "Cmcm", "share_of_atoms": 0.25, "formation_energy_eV_per_atom": -0.806, "structure_is_by_analogy": true}], "energy_above_that_mixture_meV_per_atom": 1}, "structure": {"cell": {"a": 11.297, "b": 4.491, "c": 7.772, "beta": 90.4}, "sites": [["Sr", "2a", 0, 0, 0], ["Sr", "2a", 0.1237, 0, 0.4996], ["Pt", "2a", 0.2785, 0, 0.9935], ["Pt", "2a", 0.8442, 0, 0.5024], ["In", "2a", 0.4079, 0, 0.3008], ["In", "2a", 0.4127, 0, 0.6946], ["In", "2a", 0.714, 0, 0.1963], ["Sn", "2a", 0.7144, 0, 0.8024]], "relaxed_in": "r²SCAN", "before_relaxation": {"source": "a calculated one from the Open Quantum Materials Database", "space_group": "Cm", "cell": {"a": 11.158, "b": 4.521, "c": 7.859, "beta": 90.38}, "sites": [["Sr", "2a", 0, 0, 0], ["Sr", "2a", 0.1304, 0, 0.4987], ["Pt", "2a", 0.2811, 0, 0.9932], ["Pt", "2a", 0.8481, 0, 0.5016], ["In", "2a", 0.4156, 0, 0.2996], ["In", "2a", 0.4201, 0, 0.6949], ["In", "2a", 0.713, 0, 0.1962], ["Sn", "2a", 0.714, 0, 0.8013]]}}, "notes_on_the_results": {"notes": ["The relaxed crystal is itself among the listed phases, one from OQMD.", "No moments survive from a start with parallel spins."]}, "run_times": {"relaxation_and_ground_state": ["The learned potential PET-MAD, first guess at the structure, which DFT may not use (8 atoms): 16 s on 4 vCPUs (AMD EPYC).", "Our DFT code, r²SCAN single point, 2 runs (8 atoms): 15 s (48 k-points, spin-polarised) and 22 s (200 k-points, light settings) on 4 vCPUs (AMD EPYC).", "Our DFT code, r²SCAN single point, 2 runs (8 atoms): 13 s (200 k-points, spin-polarised, light settings) and 22 s (540 k-points) on 16 vCPUs (AMD EPYC).", "Our DFT code, r²SCAN relaxation, 2 runs (8 atoms): 16 s (225 k-points, 5 steps) and 34 s (540 k-points, 4 steps) on 16 vCPUs (AMD EPYC).", "Our DFT code, r²SCAN single point with band energies (8 atoms, 240 k-points, bands at 315 k-points): 33 s on 16 vCPUs (AMD EPYC).", "Our DFT code, r²SCAN single point with density of states (8 atoms, 108 k-points, 864-point k-mesh for the density of states): 16 s on 16 vCPUs (AMD EPYC).", "Our DFT code, r²SCAN+SOC single point with density of states (8 atoms, 108 k-points, 864-point k-mesh for the density of states): 46 s on 16 vCPUs (AMD EPYC).", "Together these used 52 vCPU-minutes."]}}